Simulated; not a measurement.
{"formula": "CaTaO2N", "space_group": "I4/mcm", "property": "effective masses", "method": {"name": "r²SCAN without spin–orbit coupling or phonons, as the bare bands' conductivity masses, averaged over each edge's carriers at 300 K", "program": "The DFT code and BoltzTraP2 26.3.1", "known_error": "In our tests against HSE06 with spin–orbit coupling, r²SCAN's mean masses were 8% off for the electrons of 12 semiconductors and 13% off for the holes of nine, which were mostly too light."}, "notes": ["A carrier's mass is the harmonic mean over directions.", "The distance to the next band is the least at one k-point, among the states within 0.1 eV of the edge.", "Coordinates of k are in the reciprocal axes of the conventional cell.", "The remaining notes are on the crystal's structure and ground state.", "The gap in r²SCAN is typically 20 to 30% too narrow, by our tests."], "caution": "The crystal's structure or ground state is in some doubt; see the notes after the results.", "structure": {"cell": {"a": 5.458, "c": 8.15}, "sites": [["Ca", "4b", 0, 0.5, 0.25], ["Ta", "4c", 0, 0, 0], ["O", "8h", 0.1775, 0.6775, 0], ["N", "4a", 0, 0, 0.25]], "relaxed_in": "r²SCAN", "starting_structure": "a calculated one from the Open Quantum Materials Database"}, "values": {"electron_mass_mₑ": 0.38, "electron_masses_by_direction_mₑ": {"in the ab plane": 0.81, "along c": 0.19}, "electron_density_of_states_mass_mₑ": 2.0, "effective_density_of_conduction_states_at_300_K_per_cm3": 7.1e+19, "conduction_bottom_at": "near k = (0.33, 0.33, 0)", "distance_to_the_next_conduction_band_eV": 0.33, "hole_mass_mₑ": 0.42, "hole_masses_by_direction_mₑ": {"in the ab plane": 3.9, "along c": 0.15}, "hole_density_of_states_mass_mₑ": 1.2, "effective_density_of_valence_states_at_300_K_per_cm3": 3.5e+19, "valence_top_at": "Γ", "distance_to_the_next_valence_band_eV": 0.4}, "ground_state": {"method": "r²SCAN", "program": "dft", "energy_above_hull_meV_per_atom": 42, "magnetic_order": "none"}, "notes_on_the_results": {"notes": ["The remaining notes are on the crystal's structure and ground state.", "Another structure of this formula, one from the Materials Project in space group Pmc2_1, lies 41 meV per atom below the crystal."]}, "run_times": {"this_property": ["r²SCAN single point with band energies, 3 runs (10 atoms, 75 k-points): from 6 s (bands at 1 k-point) to 39 s (bands at 184 k-points) on 4 vCPUs (Intel Xeon), summing to 59 s.", "r²SCAN single point with band energies, 4 runs (10 atoms, 75 k-points): from 4 s (bands at 252 k-points) to 18 s (bands at 320 k-points) on 16 vCPUs, summing to 34 s.", "BoltzTraP2, band interpolation and Boltzmann transport (10 atoms, 6 bands, 708 irreducible k-points): 28 s on 4 vCPUs (AMD EPYC).", "Together these used 15 vCPU-minutes."]}}